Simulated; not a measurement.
{"formula": "RbSbSeO6", "space_group": "P312", "property": "electric field gradients and quadrupole couplings", "method": {"name": "r²SCAN", "program": "dft", "known_error": "In our tests on 74 crystals, 83 quadrupole couplings of various elements lay typically 10% from the measured ones, and within 25% four times in five, though small ones can be far off."}, "notes": ["The gradients are for atoms at rest. Vzz is the tensor's principal value of largest size. A coupling is the size of eQVzz/h, for the isotope's tabulated quadrupole moment Q (Stone, IAEA, INDC(NDS)-0833, 2021).", "Spin–orbit coupling is left out, which can move the gradients at and beside Sb. In our tests it moved some heavy elements' by next to nothing, and Bi's in Bi₂Se₃ by over half.", "The remaining notes are on the crystal's structure and ground state.", "The gap in r²SCAN is typically 20 to 30% too narrow, by our tests."], "values": {"sites": {"Rb": {"Vzz_1e21_V_per_m2": -7.63, "asymmetry": 0.0, "isotope": "87Rb", "quadrupole_coupling_size_MHz": 24.6, "highest_NQR_line_MHz": 12.3}, "Sb": {"Vzz_1e21_V_per_m2": 6.28, "asymmetry": 0.0, "Vzz_axis": "along c", "isotope": "121Sb", "quadrupole_coupling_size_MHz": 82.5, "highest_NQR_line_MHz": 24.7}, "Se": {"Vzz_1e21_V_per_m2": 1.21, "asymmetry": 0.0}, "O": {"Vzz_1e21_V_per_m2": 14.4, "asymmetry": 0.74, "isotope": "17O", "quadrupole_coupling_size_MHz": 8.9, "highest_NQR_line_MHz": 2.46}}}, "structure": {"cell": {"a": 5.065, "c": 6.396}, "sites": [["Rb", "1a", 0, 0, 0], ["Sb", "1d", "1/3", "2/3", 0.5], ["Se", "1f", "2/3", "1/3", 0.5], ["O", "6l", 0.3941, 0.0267, 0.3343]], "relaxed_in": "r²SCAN", "starting_structure": "a calculated one from the Alexandria database"}, "ground_state": {"method": "r²SCAN", "program": "dft", "energy_above_hull_meV_per_atom": 64, "magnetic_order": "none"}, "notes_on_the_results": {"notes": ["By Löwdin's projections, Sb's p orbital along the axis of Vzz holds 0.57 electrons, and the two across it 0.59 each on average. These counts move charge from anions to cations, so they compare only between sites with like neighbours, and to about 0.03 electron. In our tests an imbalance of under 0.2 electron followed the gradient poorly."]}, "run_times": {"this_property": ["r²SCAN single point with electric field gradients (9 atoms, 294 k-points): 18 s on 4 vCPUs (Intel Xeon).", "r²SCAN single point (9 atoms, 294 k-points): 23 s on 4 vCPUs (Intel Xeon).", "Together these used 2.7 vCPU-minutes."]}}